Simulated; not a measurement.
{"formula": "BaMnSbF", "space_group": "P4/nmm", "property": "Mössbauer parameters", "of": {"nucleus": "121Sb"}, "method": {"name": "r²SCAN+rVV10", "program": "dft", "known_error": "In our tests its isomer shifts missed 16 measured ones by 0.5 mm/s on average, and its quadrupole couplings missed 83 measured ones of various elements, three of them Sb's, by 10% in the median."}, "notes": ["The parameters are for atoms at rest. The coupling is eQVzz, for a tabulated quadrupole moment Q of −543 mb (Stone, IAEA, INDC(NDS)-0833, 2021).", "The hyperfine field rests on the calculated magnetic order, leaves out its orbital and dipolar parts, and isn't given as a value. At Sb in Pd₂MnSb it was 15% too large (Phys. Rev. C 13, OSTI 7362589).", "The isomer shift is against InSb, from the density at the nucleus by a straight line that is fitted to measured shifts. In our tests that line put InSb itself at +0.47 mm/s, and not at zero. How well it ranks similar crystals hasn't been tested.", "Spin–orbit coupling is left out, which can move the gradients at and beside Sb. In our tests it moved some heavy elements' by next to nothing, and Bi's in Bi₂Se₃ by over half.", "The gradients are those of the magnetic state, whose order, uneven filling of the orbitals or slight distortion can give a site a gradient or an asymmetry that the structure's symmetry forbids.", "The remaining notes are on the crystal's structure and ground state.", "Without a U, the gap in r²SCAN+rVV10 of a compound with moments on an open d shell can be several times too narrow.", "With spin–orbit coupling a gap in r²SCAN+rVV10 is usually too narrow, so it needn't be nearer the real one than the gap without.", "r²SCAN+rVV10 can choose the wrong magnetic order, or give one to a crystal that really has none."], "values": {"sites": {"Sb": {"isomer_shift_mm_per_s": 1.42, "quadrupole_coupling_mm_per_s": 1.52, "Vzz_1e21_V_per_m2": -3.46, "asymmetry": 0, "Vzz_axis": "along c", "contact_hyperfine_field_T": null}}}, "structure": {"origin_choice": 2, "cell": {"a": 4.46, "c": 9.724}, "sites": [["Ba", "2c", 0.25, 0.25, 0.3535], ["Mn", "2a", 0.75, 0.25, 0], ["Sb", "2c", 0.25, 0.25, 0.8338], ["F", "2b", 0.75, 0.25, 0.5]], "relaxed_in": "r²SCAN+rVV10", "starting_structure": "a calculated one from the Materials Project"}, "ground_state": {"method": "r²SCAN+rVV10", "program": "dft", "energy_above_hull_meV_per_atom": 0, "magnetic_order": "antiferromagnetic"}, "notes_on_the_results": {"notes": ["At Sb the calculation gives a contact hyperfine field of zero.", "By Löwdin's projections, Sb's valence shell holds 1.62 s and 4.27 p electrons, of which the p orbital along the axis of Vzz holds 1.45 electrons, and the two across it 1.41 each on average. These counts move charge from anions to cations, so they compare only between sites with like neighbours, and to about 0.03 electron. So small an imbalance says little about the gradient. In a few test crystals an s electron was worth about −19 mm/s of shift, and a p electron +1."]}, "run_times": {"this_property": ["r²SCAN+rVV10 single point with electric field gradients (8 atoms, 196 k-points, spin-polarised): 23 s on 4 vCPUs (AMD EPYC).", "r²SCAN+rVV10 single point (8 atoms, 196 k-points, spin-polarised): 30 s on 4 vCPUs (AMD EPYC).", "Together these used 3.5 vCPU-minutes."]}}